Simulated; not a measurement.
{"formula": "Zn3MnF8", "space_group": "Cm", "property": "band gap and magnetic moments under pressure", "method": {"name": "r²SCAN+U (U = 1.7 eV on Mn), from cells of slightly less and more volume with the shape and atoms relaxed, at 0 K", "program": "dft", "known_error": "In our tests of r²SCAN on nine mostly stiff crystals without moments, the gap's dE/d ln V was on average 1.0 eV from the measured one and its dE/dP 7 meV per GPa, though a soft crystal's error per GPa can be many times that, and those tests say nothing of a magnet's slopes."}, "notes": ["The remaining notes are on the crystal's structure and ground state.", "In our tests on five chlorides and bromides, the gap in r²SCAN with a U was up to 1.5 eV too narrow. We have tested no fluoride, whose gap may be several eV too narrow.", "r²SCAN+U can choose the wrong magnetic order, or give one to a crystal that really has none."], "caution": "Some of these results are doubtful; see the notes after them.", "values": {"gap_slope_with_pressure_meV_per_GPa": null, "gap_slope_with_log_volume_eV": null, "least_direct_gap_slope_with_log_volume_eV": null, "log_moment_slope_with_log_volume": 0.01, "hydrostatic_bulk_modulus_GPa": 63.8}, "structure": {"cell": {"a": 12.852, "b": 3.978, "c": 6.709, "beta": 104.51}, "sites": [["Zn", "2a", 0, 0, 0], ["Zn", "2a", 0.1059, 0, 0.5871], ["Zn", "2a", 0.2987, 0, 0.985], ["Mn", "2a", 0.4053, 0, 0.569], ["F", "2a", 0.0502, 0, 0.2924], ["F", "2a", 0.1366, 0, 0.9122], ["F", "2a", 0.264, 0, 0.6688], ["F", "2a", 0.3263, 0, 0.2761], ["F", "2a", 0.464, 0, 0.9376], ["F", "2a", 0.5753, 0, 0.5931], ["F", "2a", 0.8373, 0, 0.9783], ["F", "2a", 0.9462, 0, 0.6495]], "relaxed_in": "r²SCAN+U (U = 1.7 eV on Mn)", "starting_structure": "a calculated one from the Alexandria database"}, "ground_state": {"method": "r²SCAN+U", "program": "dft", "energy_above_hull_meV_per_atom": 69, "band_gap_eV": 3.23, "magnetic_order": "antiferromagnetic"}, "notes_on_the_results": {"notes": ["With 2% less and more volume (steps of 0.02 in ln V), and the shape and atoms relaxed, in the same magnetic order, the pressure changes by +1.13 and −1.42 GPa, which is a bulk modulus of 63.8 GPa. Each 1% of volume changes a by 0.44%, b by 0.27% and c by 0.58%, and the angles too.", "The r²SCAN+U gap changes by +95 meV when squeezed and by −54 meV when stretched. Those make no single slope. The squeezed side alone gives a dE/d ln V of −4.73 eV and the stretched side −2.72, and neither counts as a result.", "The least direct gap changes by +80 meV when squeezed and by −51 meV when stretched. Those make no single slope. The squeezed side alone gives a dE/d ln V of −3.99 eV and the stretched side −2.54, and neither counts as a result.", "The integral of the spin density's size, which is 0.41 μB per atom, changes by −0.02% when squeezed and by +0.03% when stretched, so d ln m/d ln V is 0.01."]}, "run_times": {"this_property": ["r²SCAN+U relaxation in a fixed cell, 11 runs (24 atoms, 140 k-points, spin-polarised): from 2.0 min (4 steps) to 3.2 min (5 steps) on 16 vCPUs, summing to 29 min.", "r²SCAN+U single point with band energies, 3 runs (24 atoms, 140 k-points, bands at 83 k-points, spin-polarised): 61 to 68 s each on 16 vCPUs (AMD EPYC), summing to 3.2 min.", "Together these used 8.5 vCPU-hours."]}}